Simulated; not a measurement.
{"formula": "Sr4Ta2O9", "space_group": "P6_3/m", "property": "point defect", "of": {"defect": "Eu on Sr's site", "site": ["Sr", "2b", 0, 0, 0]}, "method": {"name": "r²SCAN supercell at one k-point, searched from several starting structures in PBEsol, corrected for its size, and set against HSE06's band edges", "program": "VASP 6.6.1, with our DFT code for the band edges and the permittivity, and pydefect 0.10.1 for the correction", "known_error": "Levels of a 4f shell weren't checked against measurement, but in r²SCAN Eu's lay 1.1 and 2.9 eV nearer the valence band, in two crystals, than an empirical model of spectra puts them; formation energies were 0.5 eV off for Schottky and Frenkel pairs, nearly all in halides, and a like calculation of neutral oxygen vacancies was 0.8 eV off."}, "notes": ["The remaining notes are on the crystal's structure and ground state.", "In a wide-gap oxide of Ti, V, Nb, Ta, Mo or W, the gap in r²SCAN is typically 0 to 15% below the measured edge of absorption, by our tests."], "caution": "Some of these results are doubtful; see the notes after them.", "values": {"host_band_gap_eV": 5.89, "stable_charges": [1, 0, -1], "transition_levels": [{"charges": "+1/0", "above_valence_band_eV": 3.42, "below_conduction_band_eV": 2.47}, {"charges": "0/-1", "above_valence_band_eV": 5.4, "below_conduction_band_eV": 0.49}], "formation_energy_with_fermi_level_at_valence_band_top_eV": {"+2": -3.18, "+1": -3.31, "0": 0.12, "-1": 5.52}, "formation_energy_with_fermi_level_in_mid_gap_eV": -0.36, "growth_for_these_energies": {"favours_the_defect": "most", "chemical_potentials_from_elements_at_0_K_eV": {"Eu": -1.19, "Sr": -1.11}, "in_equilibrium_with": ["elemental Ta", "solid Sr₆Ta₂O₁₁ (structure by analogy)", "solid Sr₅Ta₄O₁₅ from the Materials Project", "solid Eu₃TaO₆ (structure by analogy)"]}, "unpaired_electrons": {"+1": 6, "0": 7, "-1": 8}, "capture_of_a_carrier": {"charge_before": 0, "captures": "hole", "zero_phonon_line_eV": 3.42, "relaxation_energy_eV": 0.66, "mean_phonon_energy_meV": 74, "huang_rhys_factor": null, "classical_barrier_to_nonradiative_capture_eV": 2.89, "emission_peak_if_radiative_eV": 2.76, "emission_width_at_300_K_eV": 0.55}}, "structure": {"cell": {"a": 5.885, "c": 15.69}, "sites": [["Sr", "2a", 0, 0, 0.25], ["Sr", "2b", 0, 0, 0], ["Sr", "4f", "1/3", "2/3", 0.1375], ["Ta", "4f", "1/3", "2/3", 0.6548], ["O", "6h", 0.4495, 0.04, 0.25], ["O", "12i", 0.0823, 0.3506, 0.6029]], "relaxed_in": "r²SCAN", "starting_structure": "a calculated one from the Alexandria database"}, "ground_state": {"method": "r²SCAN", "program": "our DFT code", "energy_above_hull_meV_per_atom": 7, "magnetic_order": "none"}, "notes_on_the_results": {"notes": ["Charges from +3 to −1 were calculated, in a supercell of 90 atoms whose images lie 10.2 Å apart. There, at one mean-value k-point, away from Γ, VASP relaxed 20 defect structures with PBEsol, and then, with r²SCAN, the best at each charge that the defect held. A relaxation stops, often at its first step in the second functional, once it is predicted to gain under 4 meV more in the first or 8 meV in the second, and that gain is counted. One that runs out of steps may have up to 50 meV left. The size correction (after Kumagai and Oba) uses a static permittivity of 15 to 24 by axis. Of two sites it is on the one that is lowest at a charge of +1, by 0.28 eV in PBEsol. Its other charges were started only there, and on another site its levels may differ.", "Aligned by the mean electrostatic potential, HSE06's valence-band top lies 0.75 eV below r²SCAN's, and its conduction-band bottom 0.26 eV above r²SCAN's, whose gap is 4.88 eV with the supercell's settings. These values leave out spin–orbit coupling, which narrows the ground state's gap by 0.03 eV. Unless it is said below, a deep level stays put while those edges move, so its depth changes by that edge's shift.", "At a charge of +1, with six unpaired electrons and 98% of the atoms' spin on one Eu, it has 6 O at 2.34 Å, where Sr had 6 O at 2.47 Å. At a charge of 0, with seven unpaired electrons and 96% of the atoms' spin on one Eu, it has 6 O at 2.42 Å, where Sr had 6 O at 2.47 Å. At a charge of −1, with eight unpaired electrons and 86% of the atoms' spin on one Eu, it has 6 O at 2.39 to 2.46 Å, where Sr had 6 O at 2.47 Å.", "At a charge of 0 the defect can capture a hole from the valence-band top, which frees 3.42 eV. The atoms then move, by 5.8 amu^½ Å in mass-weighted distance, and give 0.66 eV to phonons, so the emission peaks at 2.76 eV. Of that relaxation, 0.28 eV is the correction for the cell's size, mostly for the ions' polarisation beyond it. The motion and its forces are only those within the cell. By the forces that set off that motion, the phonons' mean energy is 74 meV, and so the Huang–Rhys factor is 8.9. That makes the band 0.52 eV wide at half its height in the cold, and 0.55 eV at 300 K. The two states' parabolas cross 2.9 eV up, which is the classical barrier to capture without light. Any error in HSE06's gap passes into these energies. Stiff modes rule the phonons' mean energy, and far softer ones the atoms' motion, so that Huang–Rhys factor can't be trusted. This isn't the light of a transition within Eu's own d or f shells, which wasn't calculated. The hole is taken from its band's edge, though by this method it first traps itself in this crystal, by 0.87 eV, which would lower the zero-phonon line by as much. In our tests in GaN, this method's emission peaks were 0.15 to 0.9 eV too low.", "It didn't settle on every site, so a lower one may have been missed. Where Eu has a partly filled d or f shell, its levels are less sure, since r²SCAN misplaces such a shell. Spin–orbit coupling is left out, though it is strong in the f shell of Eu.", "O₂ is taken as no richer than at 1000 K and 1 bar, and all else is at 0 K. With the Fermi level less than 3.31 eV above the valence-band top, or less than 0.37 eV below the conduction-band bottom, its energy is below zero, so it would form until it had pushed the Fermi level back.", "At a charge of +2, where it isn't stable, the last carriers may be the band's own, which only so small a cell holds near the defect. By this method, the last electron at a charge of −1 is bound hardly more deeply, if at all, than one that traps itself in the perfect crystal, which gains 0.85 eV with its self-interaction avoided. So it may belong or pass to the host, and that charge may not be stable. Each charge's spin was set by Hund's rule. Only the nearest neighbours are listed, so longer bonds may be left out. In such a compound of Ta, HSE06's gap may be too wide as well as too narrow, and the levels' depths err with it. The edges' error also passes into the formation energies of charged states, and of those with a shallow or localised carrier.", "The remaining notes are on the crystal's structure and ground state.", "The crystal lies 7 meV per atom above another structure of this formula, one from Alexandria in space group P2_1/c."]}, "run_times": {"this_property": ["Our DFT code, HSE06 single point with band energies (30 atoms, 32 k-points, bands at 2 k-points): 2.7 min on 16 vCPUs (AMD EPYC).", "Our DFT code, r²SCAN single point with band energies (30 atoms, 50 k-points, bands at 4 k-points): 17 s on 4 vCPUs (AMD EPYC).", "Our DFT code, r²SCAN DFPT Γ-point phonons, permittivity and Born charges with their ground state (30 atoms, 32 k-points, further k-points of its own for the field's response): 62 s on 16 vCPUs (AMD EPYC).", "pydefect, finite-size charge corrections, 22 runs: 2 to 3 s each on 4 vCPUs (AMD EPYC), summing to 54 s.", "Its runs, timed or not, include those on the perfect crystal, and any on an element, but not those behind its hull of competing phases."]}}